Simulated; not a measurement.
{"formula": "Cd4Te3Se", "space_group": "Pmm2", "property": "point defect", "of": {"defect": "Li on Cd's site", "site": ["Cd", "1b", 0, 0.5, 0.0353]}, "method": {"name": "r²SCAN+rVV10 supercell at one k-point, searched from several starting structures in PBEsol, corrected for its size, and set against HSE06's band edges", "program": "VASP 6.6.1, with our DFT code for the band edges and the permittivity, and pydefect 0.10.1 for the correction", "known_error": "Twenty-four acceptors' levels were 0.26 eV from measured ones on average, and mostly too deep, and localised holes were up to 0.8 eV too deep; formation energies were 0.5 eV off for Schottky and Frenkel pairs, nearly all in halides, and a like calculation of neutral oxygen vacancies was 0.8 eV off."}, "notes": ["Charges from +3 to −1 were calculated, in a supercell of 48 atoms whose images lie 11.1 Å apart. There, at one mean-value k-point, away from Γ, VASP relaxed 17 defect structures with PBEsol, and then, with r²SCAN+rVV10, the best at each charge that the defect held. A relaxation stops, often at its first step in the second functional, once it is predicted to gain under 4 meV more in the first or 8 meV in the second, and that gain is counted. One that runs out of steps may have up to 50 meV left. The size correction (after Kumagai and Oba) uses a static permittivity of 10.4 to 10.5 by axis. Of three sites it is on the one that is lowest at a charge of −1, by 0.09 and 0.17 eV in PBEsol. Its other charges were started only there, and on another site its levels may differ.", "Only the nearest neighbours are listed, so longer bonds may be left out.", "The remaining notes are on the crystal's structure and ground state.", "Without spin–orbit coupling, a narrow gap in r²SCAN+rVV10 of a compound of Sb, Te, Hg or Tl can be too wide as well as too narrow.", "With spin–orbit coupling a gap in r²SCAN+rVV10 is usually too narrow, so it needn't be nearer the real one than the gap without."], "caution": "Some of these results are doubtful; see the notes after them.", "structure": {"cell": {"a": 4.538, "b": 9.084, "c": 6.394}, "sites": [["Cd", "1a", 0, 0, 0], ["Cd", "1b", 0, 0.5, 0.0353], ["Cd", "2h", 0.5, 0.2618, 0.5], ["Te", "1c", 0.5, 0, 0.2603], ["Te", "2g", 0, 0.2581, 0.7595], ["Se", "1d", 0.5, 0.5, 0.2581]], "relaxed_in": "r²SCAN+rVV10", "starting_structure": "a calculated one from the Materials Project"}, "values": {"host_band_gap_eV": 1.39, "stable_charges": [0, -1], "further_charges_may_be_stable": true, "transition_levels": [{"charges": "0/-1", "above_valence_band_eV": 0.1, "below_conduction_band_eV": 1.29}], "formation_energy_with_fermi_level_at_valence_band_top_eV": {"0": 0.89, "-1": 0.99}, "formation_energy_with_fermi_level_in_mid_gap_eV": 0.29, "growth_for_these_energies": {"favours_the_defect": "most", "chemical_potentials_from_elements_at_0_K_eV": {"Li": -1.92, "Cd": -1.03}, "in_equilibrium_with": ["the phases into which the crystal would decompose, in its place", "elemental Te", "solid CdSe from the Materials Project", "solid CdTe from the Materials Project", "solid Li₂Se from the Materials Project"]}, "unpaired_electrons": {"0": 1, "-1": 0}}, "ground_state": {"method": "r²SCAN+rVV10", "program": "our DFT code", "energy_above_hull_meV_per_atom": 8, "magnetic_order": "none"}, "notes_on_the_results": {"notes": ["Aligned by the mean electrostatic potential, HSE06's valence-band top lies 0.22 eV below r²SCAN+rVV10's, and its conduction-band bottom 0.20 eV above r²SCAN+rVV10's, whose gap is 0.97 eV with the supercell's settings. These values leave out spin–orbit coupling, which narrows the ground state's gap by 0.21 eV. Unless it is said below, a deep level stays put while those edges move, so its depth changes by that edge's shift.", "At the level (0/−1) the hole is localised on a pair of Te that were 4.17 Å apart, though it is at the point of spreading. Its energy is taken from the orbital that it empties, in the distorted cell with that orbital filled, since r²SCAN would spread it out, and moves with the valence-band top from r²SCAN to HSE06. It isn't known whether the defect can turn positive, since no starting structure put a second hole into the first one's distortion.", "At a charge of −1, it has 2 Se at 2.60 Å and 2 Te at 2.76 Å, where Cd had 2 Se at 2.68 Å and 2 Te at 2.82 Å. At a charge of 0 the defect has the localised hole. It is shared by two Te, which close from 4.17 to 3.65 Å and hold 31% of its orbital each.", "These energies put the crystal 8 meV per atom above its competing phases of other formulas, which is within the functional's error, so it is taken as level with them, which narrows the chemical potentials' range or fixes them.", "These further numbers aren't settled. The distortion that traps the hole costs 0.70 eV, so that its light would peak at 0.60 eV.", "With the Fermi level at the valence-band top, the formation energy is 1.94 eV at a charge of +1. By these runs that charge is never stable, and in a larger cell the defect may not keep it.", "With the Fermi level less than 0.41 eV below the conduction-band bottom its energy is below zero, so it would form until it had pushed the Fermi level back."]}, "run_times": {"this_property": ["Our DFT code, r²SCAN single point, 2 runs (8 atoms): 12 s (36 k-points) and 19 s (140 k-points) on 4 vCPUs.", "Our DFT code, r²SCAN single point with band energies, 3 runs (8 atoms): from 8 s (36 k-points, bands at 4 k-points) to 22 s (36 k-points, bands at 78 k-points) on 4 vCPUs, summing to 50 s.", "Our DFT code, HSE06 single point with band energies (8 atoms, 72 k-points, bands at 1 k-point): 98 s on 16 vCPUs (AMD EPYC).", "Our DFT code, r²SCAN DFPT Γ-point phonons, permittivity and Born charges with their ground state (8 atoms, 96 k-points, 350-point k-mesh for the density and further k-points of its own for the field's response): 18 min on 4 vCPUs (Intel Xeon 6975P-C).", "pydefect, finite-size charge corrections, 20 runs: 2 to 4 s each on 4 vCPUs, summing to 45 s.", "Its runs, timed or not, include those on the perfect crystal, and any on an element, but not those behind its hull of competing phases."]}}